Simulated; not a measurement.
{"step": "SiCl2OH* → SiCl2* + OH*", "face": "Mo₃Si(110)", "about": "Part of a network of reactions for the thermal atomic layer deposition of Mo3Si on itself. The slab was cut from the crystal at rev-vdW-DF2's lattice (a = 4.891 Å), and is 6.7 Å thick, with its lowest 44% of atoms held and Si outermost. In rev-vdW-DF2 it had the lowest surface energy of 15 endings of 5 low-index faces that aren't polar, each in its smallest cell, at chemical potentials midway between those of the film's equilibria with its two neighbouring solids. In rev-vdW-DF2's tests of this slab with Cl, CO and an adatom, a finer k-mesh than the energies' moved an energy of adsorption by up to 0.008 eV (0.5%), a wider cell (where the site was the same) by 0.005 eV (0.3%), and more held layers by 0.05 eV (3.1%), where the percentages are of those energies' mean size.", "method": "Plane-wave PAW DFT in our DFT code. rev-vdW-DF2 made the structures and vibrations, from starts that learned potentials proposed, and r²SCAN+rVV10, optB88-vdW and RPBE are single points on those structures. optB88-vdW is close kin to rev-vdW-DF2, so their agreement shows little, and RPBE has no dispersion, so it binds large fragments too weakly. A star marks what is adsorbed. Each fragment is alone in its cell on a clean face, where a film that grows is crowded and rough. Energies are electronic, with no zero-point energy unless they say so. The slab is Mo48Si24, with its lowest 32 atoms held, in a cell of 1.35 nm² by 25 Å, with a dipole correction. Its k-mesh is 2×2 shifted for structures and 3×3 shifted for energies, which are extrapolated from a Gaussian smearing of 0.2 eV. Each energy had a search for lower electronic states. rev-vdW-DF2's also tested for a magnet, and the other methods have spin only where it found one. Wavenumbers are with the slab held still, so by the reduced mass the stretch of a bond to one of its atoms is too low, by up to about half where that atom is much the lighter. Reactants and products are each at their lowest found, and apart, from runs that aren't among those timed here. Atoms count as bonded within 1.22 times the sum of their covalent radii plus 0.1 Å, and hollows of different stacking aren't told apart.", "search": "The learned potential PET-MAD began 18 scans and 40 guesses with the bonds half made, and refined the lowest, which it also tried at 24 other places. Another learned potential climbed from 32 copies of the lowest tops. DFT tried 3 of the lowest paths, and a lower one may exist. Moves between sites and conformers are taken to be faster than the step. One calculator jumped between all these structures, which is the likely cause of any warning on its trajectory's energy.", "known_errors": ["Against 15 barriers of small molecules on Ru, Rh, Ir and NiAl, derived from measurements (three are those of functionals that match molecular beams, one of them RPBE), the mean absolute error was 0.41 eV (46% of the mean size) in rev-vdW-DF2, 0.50 (55%) in r²SCAN+rVV10, 0.35 (39%) in optB88-vdW and 0.16 (18%) in RPBE. On average rev-vdW-DF2 put the 7 from the gas 0.56 eV (77%) too low, the 5 splittings on the surface 0.29 eV (31%) too low and the 3 recombinations 0.28 eV (22%) too high. In rev-vdW-DF2, 29 differences between them of over 0.2 eV (0.87 on average) were 58% off, and 86% had the right sign. So rev-vdW-DF2 missed our pass mark (0.2 eV and 25%, with differences under 50% off and 85% right in sign). RPBE met it. Trends between faces are barely tested. No measured case had a halogen, a precursor or a large ligand, or was on Mo or a silicide.", "A random 162 steps were searched again on PET-MAD alone, about three times as hard and from another seed. In rev-vdW-DF2 its top was over 0.1 eV lower (about 14% of a typical barrier) in 24, and that much higher in 11. Only 10 of the lower ones were converged saddles that lead to the products, and those were at most 0.5 eV lower.", "As a test of the program alone, VASP made r²SCAN+rVV10 single points on the same structures for 1099 steps of smaller fragments without spin. Its barriers differed from our DFT code's by a mean 0.004 eV (0.6% of their mean size), and by at most 0.03."], "outcome": "The top is a saddle that was converged on DFT's forces, with a negative curvature along its mode. DFT relaxations from its two sides gave the structures before and after it. Those could stop at 0.05 eV/Å, so either may be a shelf and no true minimum.", "top_above_the_reactants_eV": {"rev-vdW-DF2": 0.61, "r²SCAN+rVV10": 0.64, "optB88-vdW": 0.67, "RPBE": 0.66, "range": "0.06 eV, 9% of their mean size (0.06 eV without RPBE)"}, "reaction_energy_eV": {"rev-vdW-DF2": 0.36, "r²SCAN+rVV10": 0.37, "optB88-vdW": 0.4, "RPBE": 0.3, "range": "0.10 eV, 28% of their mean size (0.04 eV without RPBE)", "signs": "agree"}, "rates": {"about": "By transition-state theory, at kT/h over the highest in free energy of the top and the two sides, with no tunnelling, diffusion or count of equivalent paths. Where two fragments meet, a constant is per site, and is to be multiplied by both coverages. The adsorbate's atoms vibrate harmonically on a rigid slab, with imaginary modes and those under 50 cm⁻¹ raised to that, which understates the entropy of what is loosely bound.", "°C": [200, 300, 400], "forward": {"rev-vdW-DF2_zero_point_change_to_the_top_eV": -0.02, "rev-vdW-DF2_prefactor_over_the_top_at_300_°C_per_s": "2.6e+12", "log10_rate_constant_per_s": {"rev-vdW-DF2": [6.2, 7.3, 8.1], "r²SCAN+rVV10": [5.9, 7.0, 7.8], "optB88-vdW": [5.5, 6.8, 7.6], "RPBE": [5.7, 6.9, 7.7], "range": [0.7, 0.5, 0.5], "range_without_RPBE": [0.7, 0.5, 0.5]}}, "backward": {"rev-vdW-DF2_zero_point_change_to_the_top_eV": 0.0, "rev-vdW-DF2_prefactor_over_the_top_at_300_°C_per_s": "1.2e+12", "log10_rate_constant_per_s": {"rev-vdW-DF2": [9.5, 9.9, 10.2], "r²SCAN+rVV10": [9.3, 9.7, 10.1], "optB88-vdW": [9.2, 9.7, 10.1], "RPBE": [8.3, 9.0, 9.4], "range": [1.2, 0.9, 0.8], "range_without_RPBE": [0.3, 0.2, 0.1]}}}, "in_rev-vdW-DF2": {"apart": {"SiCl2OH*": "Si to 1 Mo; Cl to 1 Mo", "SiCl2*": "Cl to 1 Mo; Si to 2 Mo and 1 Si", "OH*": "O to 1 Si"}, "along_the_path": {"before": {"eV_against_the_top_on_the_structures_mesh": -0.4, "parting_O1–Si3_Å": 1.77, "bonded": "O to 1 Si; Si to 1 Mo and 1 Si; Cl to 1 Mo"}, "top": {"eV_against_the_top_on_the_structures_mesh": 0.0, "parting_O1–Si3_Å": 2.45, "bonded": "O to 1 Si; Si to 2 Mo and 2 Si; Cl to 1 Mo"}, "after": {"eV_against_the_top_on_the_structures_mesh": -0.28, "parting_O1–Si3_Å": 3.78, "bonded": "O to 1 Mo and 1 Si; Si to 2 Mo and 1 Si; Cl to 1 Mo"}}, "at_the_top": {"bonds_to_the_slab_Å": {"O1–Si(s)": [1.74], "Si3–Mo(s)": [2.41, 3.15], "Si3–Si(s)": [2.66, 2.86], "Cl4–Mo(s)": [2.69]}, "own_bonds_Å": {"O1–H2": 0.98, "Si3–Cl4": 2.19, "Si3–Cl5": 2.07}, "bader_charge_e": -0.9, "bader_charges_e": {"O1": -1.36, "H2": 0.56, "Si3": 1.32, "Cl4": -0.7, "Cl5": -0.72}, "work_function_eV": {"clean": 4.7, "with_it": 4.75}, "d_band_centre_of_the_bonded_atoms_when_clean_eV": -0.28, "largest_move_of_a_slab_atom_Å": 0.19, "wavenumbers_cm-1": "162i 55 69 102 120 157 166 190 235 363 404 528 555 831 3625", "structure_Å": "O1 0.00 0.00 1.85; H2 -0.65 0.50 2.37; Si3 2.40 0.46 1.69; Cl4 1.74 2.50 2.15; Cl5 3.08 -0.13 3.56; Si(s) 0.00 0.29 0.13; Mo(s) 2.42 -0.49 -0.52; Mo(s) 1.60 2.54 -0.53; Si(s) 4.04 1.66 -0.02"}}, "run_times": ["a search for a fragment's poses with the learned potential PET-MAD (77 atoms): 439 s on 16 vCPUs (AMD EPYC).", "a search for a step's saddles with the learned potential PET-MAD (77 atoms): 841 s on 16 vCPUs (AMD EPYC).", "rev-vdW-DF2 search for a saddle and its ends in our DFT code, with the learned potential PET-MAD choosing the steps (77 atoms): 898 s on 16 vCPUs (AMD EPYC).", "rev-vdW-DF2 relaxation of a slab in our DFT code (72 atoms): 31 s on 16 vCPUs (AMD EPYC).", "rev-vdW-DF2 single point on a slab in our DFT code, with a search for lower electronic states, 3 runs (72 to 77 atoms): 15 to 370 s each on 16 vCPUs (AMD EPYC).", "r²SCAN+rVV10 single point on a slab in our DFT code, with a search for lower electronic states, 2 runs (72 to 77 atoms): 108 to 252 s each on 16 vCPUs (AMD EPYC).", "optB88-vdW single point on a slab in our DFT code, with a search for lower electronic states, 2 runs (72 to 77 atoms): 43 to 79 s each on 16 vCPUs (AMD EPYC).", "RPBE single point on a slab in our DFT code, with a search for lower electronic states, 2 runs (72 to 77 atoms): 35 to 46 s each on 16 vCPUs (AMD EPYC).", "searches for saddles and their ends with a learned potential, and not DFT (77 atoms): 25 s on one shared H100.", "rev-vdW-DF2 force constants of an adsorbate by finite differences in our DFT code (77 atoms): 638 s on 16 vCPUs (AMD EPYC)."]}